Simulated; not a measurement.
{"formula": "BaIr2Zn", "space_group": "R-3m", "property": "electric field gradients and quadrupole couplings", "method": {"name": "r²SCAN", "program": "dft", "known_error": "These runs use's own PAW data, which differ from the ground state's."}, "notes": ["The gradients are for atoms at rest. Vzz is the tensor's principal value of largest size. A coupling is the size of eQVzz/h, for the isotope's tabulated quadrupole moment Q (Stone, IAEA, INDC(NDS)-0833, 2021).", "Spin–orbit coupling is left out, which can move the gradients at and beside Ir. In our tests it moved some heavy elements' by next to nothing, and Bi's in Bi₂Se₃ by over half."], "caution": "Some of these results are doubtful; see the notes after them.", "structure": {"cell": {"a": 4.447, "c": 16.882}, "sites": [["Ba", "3a", 0, 0, 0], ["Ir", "6c", 0, 0, 0.1753], ["Zn", "3b", 0, 0, 0.5]], "relaxed_in": "r²SCAN", "starting_structure": "a calculated one from the Alexandria database"}, "values": {"sites": {"Ba": {"Vzz_1e21_V_per_m2": -18.3, "asymmetry": 0.0, "isotope": "137Ba", "quadrupole_coupling_size_MHz": 105, "highest_NQR_line_MHz": 52.3}, "Ir": {"Vzz_1e21_V_per_m2": 15.6, "asymmetry": 0.0, "Vzz_axis": "along c", "isotope": "191Ir", "quadrupole_coupling_size_MHz": 309, "highest_NQR_line_MHz": 154}, "Zn": {"Vzz_1e21_V_per_m2": 12.0, "asymmetry": 0.0, "isotope": "67Zn", "quadrupole_coupling_size_MHz": 35.3, "highest_NQR_line_MHz": 10.6}}}, "ground_state": {"method": "r²SCAN", "program": "dft", "energy_above_hull_meV_per_atom": 37, "magnetic_order": "none"}, "notes_on_the_results": {"notes": ["By Löwdin's projections in the DFT code, Ir's d orbitals hold 8.15 electrons, and dxy + dx²−y² − (dxz + dyz)/2 − dz² is −0.43, with z along the axis of Vzz. These counts move charge from anions to cations, so they compare only between sites with like neighbours, and to about 0.03 electron. A positive imbalance makes Vzz more positive, but uneven p orbitals, which aren't counted, often outweigh it.", "The gradient at Ir is less sure than the known error says.", "At Ba and Zn, a coarser mesh of k-points may change the gradient by up to a quarter, or by 0.04 × 10²¹ V/m² where it is small.", "The remaining notes are on the crystal's structure and ground state.", "Another structure of this formula, one from Alexandria in space group R3m, lies 9 meV per atom below the crystal."]}, "run_times": {"this_property": ["r²SCAN single point with electric field gradients (4 atoms, 12,800 k-points): 70 s on 4 vCPUs (Intel Xeon).", "r²SCAN single point with electric field gradients on a coarser k-mesh as a check (4 atoms, 5,324 k-points): 27 s on 4 vCPUs (Intel Xeon).", "r²SCAN single point (4 atoms, 2,560 k-points): 23 s on 4 vCPUs (AMD EPYC).", "Together these used 8.0 vCPU-minutes."]}}